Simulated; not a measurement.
{"formula": "Rb4Ce3SmS8", "space_group": "R-3m", "property": "relaxed structure and formation energy", "method": {"name": "r²SCAN+rVV10", "program": "our DFT code", "known_error": "On compounds with a large volume per atom in our tests, it missed measured formation enthalpies by 0.06 eV per atom and volumes by 1.7% on average. Its competing phases and elements may have used any of our builds. Put on one zero, their energies agreed within 0.13 meV per atom in nine of ten, but about one magnetic run in fifty ended in another state."}, "notes": ["A learned potential took the relaxation's first steps, and DFT finished it. No distortion of lower symmetry was looked for, except any that an order of spins or orbitals brings, so the crystal may be unstable against one.", "The hull is built from a list of measured and predicted phases of these elements, in the same method. Most of those were relaxed by a learned potential and then loosely by DFT, which in a few left the potential's cell as it was.", "A label such as Rb1 counts that element's sites, in the structure's order.", "The formation energy is relative to bcc Rb, fcc Ce, rhombohedral Sm and orthorhombic S₈.", "Our list of phases has no other structure of this formula, so none was compared.", "Sm is calculated as trivalent, with its 4f electrons held in the core, so their moment and levels are left out. Its PAW file is pslibrary's, regenerated with an added f projector that was set by agreement with VASP.", "Holding 4f in the core leaves false steps in formation energy from one lanthanide to the next. The energy above the hull mostly cancels these steps. r²SCAN leaves the 4f electron of trivalent Ce at the Fermi level, which can make an insulator a metal. A partly filled 4f shell has several states in r²SCAN, and a calculation can end in one that is up to 0.1 eV per atom above the lowest. A frozen 4f shell overstates the lanthanides' contraction. In our r²SCAN tests against measured cells, insulators' volumes were typically 2% too large with Pr or Nd and 1 to 2% too small with Dy to Tm, against 0.5% too large with Y, La or Lu. Sm's empty 4f level may really lie below the conduction band, and narrow the gap.", "Beside the open 4f shell of trivalent Ce, Eu or Yb, the gap in r²SCAN+rVV10 usually opens at the 4f levels, and was 4 to 8 times too narrow in our tests on five oxides.", "r²SCAN+rVV10 can choose the wrong magnetic order, or give one to a crystal that really has none.", "The moment on Ce is the spin alone, without the orbital moment, which opposes the spin and is usually larger."], "caution": "Some of these results are doubtful; see the notes after them.", "values": {"formation_energy_eV_per_atom": -2.134, "energy_above_hull_meV_per_atom": 1, "band_gap_eV": 0.79, "density_g_per_cm3": 4.15, "volume_Å3_per_atom": 29.27, "magnetic_order_without_the_4f_moments_of_Sm": "ferrimagnetic", "kind_of_order_is_decided_in_this_method": false, "net_moment_without_the_4f_moments_of_Sm_μB_per_formula_unit": 1.0, "dimensions_of_bonding": 3, "is_polar": false, "nearest_neighbours_Å": {"Sm–S": 2.84, "Ce–S": 2.87, "Rb–S": 3.33}, "neighbours": {"Rb1": "6 S at 3.37 Å [RbS₆ octahedron, angles 79 to 101°]", "Rb2": "6 S (4 at 3.33 and 2 at 3.34 Å) [RbS₆ octahedron, angles 77 to 103°]", "Ce": "6 S (2 at 2.87 and 4 at 2.88 Å) [CeS₆ octahedron, angles 84 to 96°]", "Sm": "6 S at 2.84 Å [SmS₆ octahedron, angles 86 to 94°]", "S1": "3 Ce at 2.87 Å and 3 Rb at 3.34 Å", "S2": "1 Sm at 2.84 Å, 2 Ce at 2.88 Å and 3 Rb (2 at 3.33 and 1 at 3.37 Å)"}, "lowest_mixture_of_other_formulas": [{"formula": "RbCeS2", "space_group": "R-3m", "share_of_atoms": 0.75, "formation_energy_eV_per_atom": -2.128, "structure_is_from": "the Materials Project"}, {"formula": "RbSmS2", "space_group": "R-3m", "share_of_atoms": 0.25, "formation_energy_eV_per_atom": -2.156, "structure_is_from": "the Materials Project"}], "energy_above_that_mixture_meV_per_atom": 1}, "structure": {"cell": {"a": 8.432, "c": 22.818}, "sites": [["Rb", "3a", 0, 0, 0], ["Rb", "9e", 0.5, 0, 0], ["Ce", "9d", 0.5, 0, 0.5], ["Sm", "3b", 0, 0, 0.5], ["S", "6c", 0, 0, 0.2331], ["S", "18h", 0.1643, 0.8357, 0.5662]], "relaxed_in": "r²SCAN+rVV10", "before_relaxation": {"source": "a calculated one from the Alexandria database", "space_group": "R-3m", "cell": {"a": 8.46, "c": 23.048}, "sites": [["Rb", "3a", 0, 0, 0], ["Rb", "9e", 0.5, 0, 0], ["Ce", "9d", 0.5, 0, 0.5], ["Sm", "3b", 0, 0, 0.5], ["S", "6c", 0, 0, 0.232], ["S", "18h", 0.1654, 0.8346, 0.5652]]}}, "notes_on_the_results": {"notes": ["Through its 6 S, Ce shares edges with 4 Ce and 2 Sm. Through its 6 S, Sm shares edges with 6 Ce. That count leaves out Rb.", "The magnetic order is undecided, since the lowest states are too close to rank with confidence.", "The magnetic order is in doubt, since the runs that ranked the orders may have filled the orbitals differently.", "Whether the band gap is direct is left open, since the calculated cell is nearly 4 copies of a smaller one, whose bands it folds together."]}, "run_times": {"relaxation_and_ground_state": ["The learned potential PET-OMat, first guess at the structure, which DFT may not use (16 atoms): 10 s on 4 vCPUs (AMD EPYC).", "Our DFT code, r²SCAN+rVV10 single point (16 atoms, 25 k-points, spin-polarised): 4.1 min on 4 vCPUs (Intel Xeon).", "Our DFT code, r²SCAN+rVV10 single point, 6 runs (16 atoms, spin-polarised): from 51 s (50 k-points, light settings) to 3.6 min (98 k-points) on 16 vCPUs, summing to 11 min.", "Our DFT code, r²SCAN+rVV10 relaxation (16 atoms, 50 k-points, spin-polarised, 6 steps): 1.9 min on 16 vCPUs (AMD EPYC).", "Our DFT code, r²SCAN+rVV10 single point (16 atoms, 50 k-points, light settings): 20 s on 4 vCPUs (Intel Xeon).", "Our DFT code, r²SCAN+rVV10 single point, 5 runs (32 atoms, spin-polarised): from 15 s (25 k-points, light settings) to 86 s (32 k-points, light settings) on 16 vCPUs (Intel Xeon), summing to 3.6 min.", "Our DFT code, r²SCAN+rVV10 single point with band energies, 2 runs (16 atoms, 98 k-points, spin-polarised): 1.9 min (bands at 10 k-points) and 3.9 min (bands at 113 k-points) on 16 vCPUs (Intel Xeon).", "Together these used 6.2 vCPU-hours."]}}